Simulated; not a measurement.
{"formula": "Ni3PdTe8", "space_group": "C2/m", "property": "band gap", "method": {"name": "HSE06, without phonons or spin–orbit coupling", "program": "dft", "known_error": "In our tests HSE06 closed several narrow gaps, of up to 0.3 eV, and an optical one of 0.75 eV. A zero can also be false where the real crystal has a lower symmetry."}, "notes": ["The calculation keeps the crystal's symmetry, so it could miss a gap that needs orbitals or charges to order, or atoms to pair."], "values": {"band_gap_eV": 0.0, "band_gap_with_spin_orbit_eV": null}, "structure": {"cell": {"a": 13.18, "b": 7.632, "c": 7.312, "beta": 127.26}, "sites": [["Ni", "2a", 0, 0, 0], ["Ni", "4e", 0.25, 0.25, 0], ["Pd", "2b", 0, 0.5, 0], ["Te", "4i", 0.2445, 0, 0.2305], ["Te", "4i", 0.2473, 0, 0.763], ["Te", "8j", 0.0064, 0.2407, 0.7629]], "relaxed_in": "r²SCAN+rVV10", "starting_structure": "a calculated one from the Alexandria database"}, "ground_state": {"method": "r²SCAN+rVV10", "program": "dft", "energy_above_hull_meV_per_atom": 40, "band_gap_eV": 0.0, "band_gap_with_spin_orbit_eV": 0.0, "magnetic_order": "none"}, "notes_on_the_results": {"notes": ["HSE06 with spin–orbit coupling wasn't run, since so plain a metal would have no gap with it either.", "The remaining notes are on the crystal's structure and ground state.", "The crystal's structure is within 0.1 Å of space group R-3m."]}, "run_times": {"this_property": ["HSE06 single point with band energies (12 atoms, 60 k-points, bands at 8 k-points): 49 s on 16 vCPUs (Intel Xeon).", "HSE06 single point (12 atoms, 60 k-points): 20 s on 16 vCPUs (AMD EPYC).", "Together these used 18 vCPU-minutes."]}}